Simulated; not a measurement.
{"formula": "Ba6P3ICl2", "space_group": "C2/m", "property": "electric field gradients and quadrupole couplings", "method": {"name": "r²SCAN+rVV10", "program": "dft", "known_error": "In our tests on 74 crystals, 83 quadrupole couplings of various elements lay typically 10% from the measured ones, and within 25% four times in five, though small ones can be far off."}, "notes": ["The gradients are for atoms at rest. Vzz is the tensor's principal value of largest size. A coupling is the size of eQVzz/h, for the isotope's tabulated quadrupole moment Q (Stone, IAEA, INDC(NDS)-0833, 2021). A site's number counts its element's sites in the structure's order.", "Spin–orbit coupling is left out, which can move the gradients at and beside I. In our tests it moved some heavy elements' by next to nothing, and Bi's in Bi₂Se₃ by over half.", "The remaining notes are on the crystal's structure and ground state.", "The gap in r²SCAN+rVV10 is typically 20 to 30% too narrow, by our tests."], "caution": "Some of these results are doubtful; see the notes after them.", "values": {"sites": {"Ba1": {"Vzz_1e21_V_per_m2": 3.77, "asymmetry": 0.12, "isotope": "137Ba", "quadrupole_coupling_size_MHz": 21.5, "highest_NQR_line_MHz": 10.8}, "Ba2": {"Vzz_1e21_V_per_m2": 4.73, "asymmetry": 0.91, "isotope": "137Ba", "quadrupole_coupling_size_MHz": 27.0, "highest_NQR_line_MHz": 15.3}, "Ba3": {"Vzz_1e21_V_per_m2": 5.03, "asymmetry": 0.56, "isotope": "137Ba", "quadrupole_coupling_size_MHz": 28.7, "highest_NQR_line_MHz": 15.1}, "P1": {"Vzz_1e21_V_per_m2": 1.63, "asymmetry": 0.35}, "P2": {"Vzz_1e21_V_per_m2": 1.35, "asymmetry": 0.34}, "I": {"Vzz_1e21_V_per_m2": -4.28, "asymmetry": 0.44, "isotope": "127I", "quadrupole_coupling_size_MHz": 71.3, "highest_NQR_line_MHz": 20.7}, "Cl": {"Vzz_1e21_V_per_m2": -0.58, "asymmetry": 0.45, "Vzz_axis": "at 53° to its shortest bond (to Ba)", "isotope": "35Cl", "quadrupole_coupling_size_MHz": 1.15, "highest_NQR_line_MHz": 0.596}}}, "structure": {"cell": {"a": 20.565, "b": 4.676, "c": 9.457, "beta": 104.13}, "sites": [["Ba", "4i", 0.1609, 0, 0.0984], ["Ba", "4i", 0.177, 0, 0.5689], ["Ba", "4i", 0.4934, 0, 0.7769], ["P", "2a", 0, 0, 0], ["P", "4i", 0.3341, 0, 0.6689], ["I", "2c", 0, 0, 0.5], ["Cl", "4i", 0.332, 0, 0.1649]], "relaxed_in": "r²SCAN+rVV10", "starting_structure": "a calculated one from the Alexandria database"}, "ground_state": {"method": "r²SCAN+rVV10", "program": "dft", "energy_above_hull_meV_per_atom": 17, "magnetic_order": "none"}, "notes_on_the_results": {"notes": ["By Löwdin's projections, Cl's p orbital along the axis of Vzz holds 1.83 electrons, and the two across it 1.84 each on average. These counts move charge from anions to cations, so they compare only between sites with like neighbours, and to about 0.03 electron. In our tests an imbalance of under 0.2 electron followed the gradient poorly.", "Where the asymmetry is near 1, Vzz's sign and axis say little."]}, "run_times": {"this_property": ["r²SCAN+rVV10 single point with electric field gradients (12 atoms, 96 k-points): 16 s on 16 vCPUs (Intel Xeon).", "r²SCAN+rVV10 single point (12 atoms, 96 k-points): 20 s on 16 vCPUs (Intel Xeon).", "Together these used 9.6 vCPU-minutes."]}}